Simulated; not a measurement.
{"formula": "KPb2Br5", "space_group": "P2_1/c", "property": "Bader charges", "method": {"name": "r²SCAN+rVV10, with Bader's analysis of the density", "program": "our DFT code", "known_error": "In our tests on over 100 crystals, our DFT code's and VASP's mean charges of an element differed by 0.01 e in the median, and by about 0.3 e at most, in perchlorates, where our DFT code's match a calculation with all the electrons."}, "notes": ["Sites are numbered by element in the order of the structure's list, and are given only where an element's atoms differ by 0.05 e or more.", "A Bader charge is not an oxidation state: in a salt it's usually smaller, and in an alloy it also counts how the atoms share the space.", "Our own script averages the atoms' charges, and gives any maximum of the density on a bond between two like atoms of a non-metal or metalloid to those atoms.", "The values leave out spin–orbit coupling.", "The remaining notes are on the crystal's structure and ground state.", "Without spin–orbit coupling, the gap in r²SCAN+rVV10 of a halide of Tl or Pb is typically about 10% too narrow.", "With spin–orbit coupling a gap in r²SCAN+rVV10 is usually too narrow, so it needn't be nearer the real one than the gap without."], "caution": "The crystal's structure or ground state is in some doubt; see the notes after the results.", "values": {"mean_charges_e": {"K": 0.86, "Pb": 1.23, "Br": -0.66}, "charges_of_unlike_sites_e": {"Br1": -0.67, "Br2": -0.66, "Br3": -0.68, "Br4": -0.67, "Br5": -0.62}, "mean_basin_volumes_Å3": {"K": 21.8, "Pb": 24.4, "Br": 35.7}}, "structure": {"cell": {"a": 9.214, "b": 8.318, "c": 13.005, "beta": 90.01}, "sites": [["K", "4e", 0.0078, 0.0516, 0.3289], ["Pb", "4e", 0.2446, 0.5717, 0.4937], ["Pb", "4e", 0.4892, -0.0082, 0.6766], ["Br", "4e", 0.043, 0.1803, 0.083], ["Br", "4e", 0.267, 0.1548, 0.8122], ["Br", "4e", 0.2632, 0.6885, 0.7211], ["Br", "4e", 0.2749, 0.5376, 0.9981], ["Br", "4e", 0.4569, 0.1657, 0.0979]], "relaxed_in": "r²SCAN+rVV10", "starting_structure": "a calculated one from the Materials Project"}, "ground_state": {"method": "r²SCAN+rVV10", "program": "our DFT code", "energy_above_hull_meV_per_atom": 0, "magnetic_order": "none"}, "notes_on_the_results": {"notes": ["The remaining notes are on the crystal's structure and ground state.", "Learned potentials relaxed some other structures of this formula and put them higher, and DFT didn't calculate them, so one may still be lower.", "The ground state's band edges weren't searched for again with spin–orbit coupling, so its gap with that may be too wide."]}, "run_times": {"this_property": ["Our DFT code, r²SCAN+rVV10 single point with Bader charges (32 atoms, 36 k-points): 18 s on 16 vCPUs (AMD EPYC)."]}}